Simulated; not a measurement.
{"formula": "CuCrSnSe4", "space_group": "Imma", "property": "Bader charges", "method": {"name": "r²SCAN, with Bader's analysis of the density", "program": "our DFT code", "known_error": "In our tests on over 100 crystals, our DFT code's and VASP's mean charges of an element differed by 0.01 e in the median, and by about 0.3 e at most, in perchlorates, where our DFT code's match a calculation with all the electrons."}, "notes": ["A Bader charge is not an oxidation state: in a salt it's usually smaller, and in an alloy it also counts how the atoms share the space.", "Our own script averages the atoms' charges, and gives any maximum of the density on a bond between two like atoms of a non-metal or metalloid to those atoms.", "The values leave out spin–orbit coupling.", "The remaining notes are on the crystal's structure and ground state.", "r²SCAN can choose the wrong magnetic order, or give one to a crystal that really has none."], "caution": "The crystal's structure or ground state is in some doubt; see the notes after the results.", "values": {"mean_charges_e": {"Cu": 0.48, "Cr": 1.27, "Sn": 1.36, "Se": -0.78}, "mean_basin_volumes_Å3": {"Cu": 15.8, "Cr": 10.9, "Sn": 16.7, "Se": 27.8}}, "structure": {"cell": {"a": 7.544, "b": 7.666, "c": 10.693}, "sites": [["Cu", "4e", 0, 0.25, 0.6333], ["Cr", "4c", 0.25, 0.25, 0.25], ["Sn", "4a", 0, 0, 0], ["Se", "8h", 0, 0.0213, 0.2509], ["Se", "8i", 0.2475, 0.25, 0.4891]], "relaxed_in": "r²SCAN", "starting_structure": "a calculated one from the Materials Project"}, "ground_state": {"method": "r²SCAN", "program": "our DFT code", "energy_above_hull_meV_per_atom": 0, "magnetic_order": "antiferromagnetic"}, "notes_on_the_results": {"notes": ["The remaining notes are on the crystal's structure and ground state.", "The ground state's band edges weren't searched for again with spin–orbit coupling, so its gap with that may be too wide.", "Calculated moments can open a gap as narrow as this crystal's in one that is really a metal, as r²SCAN's do in TaSe₂, though a real gap may also be wider."]}, "run_times": {"this_property": ["Our DFT code, r²SCAN single point with Bader charges (28 atoms, 150 k-points, spin-polarised): 2.0 min on 16 vCPUs (AMD EPYC)."]}}